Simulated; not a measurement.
{"formula": "Co2MnSi", "space_group": "Fm-3m", "property": "dilute substitutional solute", "of": {"solute": "V"}, "method": {"name": "r²SCAN supercell, relaxed in a fixed cell and corrected for its strain", "program": "dft", "known_error": "In pure non-magnetic metals, plain r²SCAN missed 22 measured heats of solution by 0.13 eV on average and up to 0.5, 32 changes of volume by 0.6 Å³ and up to 3.8, with transition metals' the worst, and 18 bindings with a vacancy by 0.07 eV and up to 0.2, and all three heats at saturation were 0.3 to 0.7 eV too high; no compound was checked; no magnet was checked in this functional."}, "notes": ["Those differ slightly, which adds to the error of any difference between the runs, and can by itself fail a check.", "One atom of V took the place of one of Mn or Si or Co in a ferromagnetic supercell of 64 atoms that repeats every 9.7 Å, and the atoms were relaxed in the fixed cell. Each of three unlike sites was calculated.", "No site between the atoms was calculated. Each relaxation kept its starting symmetry, so a lower form with less would have been missed. Zero-point motion and the entropy of vibrations are left out.", "The remaining notes are on the crystal's structure and ground state.", "r²SCAN can give a metal moments that are too large, or that the real one lacks, and can choose the wrong order."], "values": {"replaces": "Mn", "heat_of_solution_from_its_element_eV": -1.19, "chemical_potential_of_the_replaced_atom_for_that_heat_from_its_element_eV": -1.0, "heat_of_solution_at_saturation_eV": -0.11, "change_of_volume_Å3_per_solute_atom": 2.2, "solute_moment_μB": -0.2}, "structure": {"cell": {"a": 5.584}, "sites": [["Co", "8c", 0.25, 0.25, 0.25], ["Mn", "4a", 0, 0, 0], ["Si", "4b", 0.5, 0.5, 0.5]], "relaxed_in": "r²SCAN", "starting_structure": "a calculated one from the Materials Project"}, "ground_state": {"method": "r²SCAN", "program": "dft", "energy_above_hull_meV_per_atom": 0, "magnetic_order": "ferromagnetic"}, "notes_on_the_results": {"notes": ["Its heat of solution on Mn is −1.19 eV, counted from bcc V (space group Im-3m), so dissolving it gives off heat. That is for the growth of the host that favours the solute most, with a chemical potential, counted from the element at 0 K, of −1.00 eV for Mn, in equilibrium with elemental Co and solid CoSi from the Materials Project. It would be −0.32 eV on Si and −0.13 eV on Co, in the growth that favours each. So those differences aren't site preferences. In a growth in which the host is poorest in Mn, the V prefers the site of Mn to that of Si by 1.43 eV. In a growth in which the host is poorest in Si, the V prefers the site of Mn to that of Si by 0.32 eV. In a growth in which the host is poorest in Co, the V prefers the site of Mn to that of Co by 0.49 eV. At saturation the heat on Mn is −0.11 eV, with chemical potentials, counted from the elements at 0 K, of −0.27 eV for V and −0.20 eV for Mn, in equilibrium with solid VMn₄Co₁₀Si₅ (structure by analogy). That heat depends on how stable solid VMn₄Co₁₀Si₅ really is, for which only a predicted structure was used. With little or no cost even then, it may dissolve far beyond the dilute limit, or form a compound that isn't listed.", "Relaxing moves the nearest atoms: 8 Co by 0.04 Å inwards on average; 6 Si by 0.03 Å outwards on average. By the cell's stress and the host's bulk modulus, each atom of V would swell the crystal by 2.2 Å³, or 20% of a mean atom's volume. The V has a moment of 0.23 μB, against the host's. It changes the crystal's net moment by −2.00 μB."]}, "run_times": {"this_property": ["Choice of a supercell: 2 s on 16 vCPUs (Intel Xeon).", "r²SCAN single point, 3 runs (4 atoms, 3,456 k-points, spin-polarised): 6 to 8 s each on 4 vCPUs (AMD EPYC), summing to 21 s.", "r²SCAN single point, 7 runs (64 atoms, spin-polarised): from 28 s (3×3×3 k-mesh) to 2.7 min (6×6×6 k-mesh) on 16 vCPUs (AMD EPYC), summing to 7.8 min.", "r²SCAN relaxation in a fixed cell, 6 runs (64 atoms, 3×3×3 k-mesh, spin-polarised): from 30 s (3 steps) to 73 s (5 steps) on 16 vCPUs (AMD EPYC), summing to 4.5 min.", "r²SCAN single point, 2 runs (64 atoms, 3×3×3 k-mesh, spin-polarised): 68 s to 18 min each on 16 vCPUs (AMD EPYC).", "Together these used 8.5 vCPU-hours.", "Its runs, timed or not, include those on the perfect crystal, but not any shared ones behind its elements' energies and its competing phases."]}}